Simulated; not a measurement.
{"formula": "V4Si2N", "space_group": "Pbam", "property": "Bader charges", "method": {"name": "r²SCAN, with Bader's analysis of the density", "program": "our DFT code", "known_error": "In our tests on over 100 crystals, our DFT code's and VASP's mean charges of an element differed by 0.01 e in the median, and by about 0.3 e at most, in perchlorates, where our DFT code's match a calculation with all the electrons."}, "notes": ["Sites are numbered by element in the order of the structure's list, and are given only where an element's atoms differ by 0.05 e or more.", "A Bader charge is not an oxidation state: in a salt it's usually smaller, and in an alloy it also counts how the atoms share the space.", "Our own script averages the atoms' charges, and gives any maximum of the density on a bond between two like atoms of a non-metal or metalloid to those atoms.", "Electrons between the atoms, as in an electride, count as an atom's unless the density has a maximum there."], "caution": "The crystal's structure or ground state is in some doubt; see the notes after the results.", "values": {"mean_charges_e": {"V": 0.93, "Si": -0.99, "N": -1.74}, "charges_of_unlike_sites_e": {"V1": 1.01, "V2": 0.85}, "mean_basin_volumes_Å3": {"V": 10.2, "Si": 16.9, "N": 9.6}}, "structure": {"cell": {"a": 6.455, "b": 8.923, "c": 2.914}, "sites": [["V", "4g", 0.1808, 0.0775, 0], ["V", "4h", 0.1417, 0.8027, 0.5], ["Si", "4g", 0.0614, 0.3665, 0], ["N", "2b", 0, 0, 0.5]], "relaxed_in": "r²SCAN", "starting_structure": "a calculated one from the Alexandria database"}, "ground_state": {"method": "r²SCAN", "program": "our DFT code", "energy_above_hull_meV_per_atom": 74, "magnetic_order": "ferromagnetic", "kind_of_order_is_decided_in_this_method": false}, "notes_on_the_results": {"notes": ["The remaining notes are on the crystal's structure and ground state.", "The magnetic order is undecided, since the lowest states are too close to rank with confidence. DFT often gives a metal weak moments that the real one lacks, so this one's may not be real."]}, "run_times": {"this_property": ["Our DFT code, r²SCAN single point with Bader charges (14 atoms, 520 k-points, spin-polarised): 57 s on 16 vCPUs (AMD EPYC)."]}}